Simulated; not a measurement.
{"formula": "ScRh2Sn", "space_group": "P4/mmm", "property": "plasma frequency and Fermi velocity", "method": {"name": "r²SCAN", "program": "The DFT code and BoltzTraP2 26.3.1", "known_error": "In our tests on 28 metals, its plasma frequencies missed the measured ones by 13% in the median and were mostly too high, most of all in the magnets Fe and FeSn, at 1.7 and 2.6 times the measured."}, "notes": ["BoltzTraP2 interpolated the bands from 684 irreducible k-points. The sums over the Fermi surface are at 300 K, without spin–orbit coupling. The plasma frequency is Drude's, unscreened. All electrons are taken to have one mean free path λ, which isn't calculated. Correlations that make electrons heavier are left out."], "caution": "The crystal's structure or ground state is in some doubt; see the notes after the results.", "structure": {"cell": {"a": 4.324, "c": 3.526}, "sites": [["Sc", "1a", 0, 0, 0], ["Rh", "2e", 0, 0.5, 0.5], ["Sn", "1c", 0.5, 0.5, 0]], "relaxed_in": "r²SCAN", "starting_structure": "a calculated one from the Open Quantum Materials Database"}, "values": {"plasma_frequency_eV": 4.32, "rms_fermi_velocity_1e5_m_per_s": 5.18, "resistivity_times_mean_free_path_1e-16_ohm_m2": 14.8, "lowest_plasma_frequency_eV": 2.99, "highest_plasma_frequency_eV": 6.17, "resistivity_times_mean_free_path_along_best_axis_1e-16_ohm_m2": 7.98, "resistivity_times_mean_free_path_along_worst_axis_1e-16_ohm_m2": 25.7}, "ground_state": {"method": "r²SCAN", "program": "dft", "energy_above_hull_meV_per_atom": 63, "magnetic_order": "none"}, "notes_on_the_results": {"notes": ["The plasma frequency is 2.99 eV in the ab plane and 6.17 along c, with a root mean square of 4.32. On their own k-mesh, these sums have 0.44 states per eV and atom at the Fermi level.", "The resistivity times λ is 25.7 × 10⁻¹⁶ Ω m² in the ab plane and 7.98 along c, with a harmonic mean of 14.8.", "The remaining notes are on the crystal's structure and ground state.", "The crystal lies 63 meV per atom above another structure of this formula, one from OQMD in space group I4/mmm."]}, "run_times": {"this_property": ["r²SCAN single point with band energies, 5 runs (4 atoms, 686 k-points): from 8 s (bands at 120 k-points) to 29 s (bands at 320 k-points) on 4 vCPUs (Intel Xeon), summing to 86 s.", "BoltzTraP2, band interpolation and Boltzmann transport, 3 runs (4 atoms, 4 bands): from 4 s (120 irreducible k-points) to 5 s (684 irreducible k-points) on 4 vCPUs (AMD EPYC), summing to 13 s.", "Together these used 6.6 vCPU-minutes."]}}